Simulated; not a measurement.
{"formula": "SrCo2Zn9", "space_group": "I4_1/amd", "property": "altermagnetism and spin splitting", "method": {"name": "r²SCAN", "program": "The DFT code and BoltzTraP2 26.3.1", "known_error": "Its classing of a given order agreed with a second analysis for all 137 antiferromagnets in our tests, and r²SCAN overstated the largest splitting by 40% in the one metal that we set against photoemission (Yang et al., arXiv:2405.12575)."}, "notes": ["In the calculated order, spins are opposed in all of the Co–Co pairs at 4.06 Å and in none at 5.23 Å. The real crystal's pattern can be another.", "The remaining notes are on the crystal's structure and ground state.", "r²SCAN puts the magnetic metals Cr, Fe and Co too low in energy beside many of their compounds, so one that has been made can seem unstable, most of all where that element is among its competing phases.", "r²SCAN can give a metal moments that are too large, or that the real one lacks, and can choose the wrong order."], "structure": {"origin_choice": 2, "cell": {"a": 10.456, "c": 6.761}, "sites": [["Sr", "4a", 0, 0.75, 0.125], ["Co", "8d", 0, 0, 0.5], ["Zn", "4b", 0, 0.25, 0.375], ["Zn", "32i", 0.123, 0.0435, 0.1934]], "relaxed_in": "r²SCAN", "starting_structure": "a calculated one from the Alexandria database"}, "values": {"is_altermagnet": true, "largest_spin_moment_within_a_sphere_μB": 1.52, "wave_type": "d", "mean_splitting_in_the_top_1_eV_of_filled_states_eV": 0.06, "mean_splitting_in_the_bottom_1_eV_of_empty_states_eV": 0.085, "largest_splitting_in_those_filled_states_eV": 0.504, "largest_spin_polarisation_of_a_current_percent": null, "is_clearly_below_other_sorts_of_order": null, "best_other_order_less_best_altermagnet_meV_per_magnetic_atom": 12}, "ground_state": {"method": "r²SCAN", "program": "dft", "energy_above_hull_meV_per_atom": 65, "magnetic_order": "antiferromagnetic"}, "notes_on_the_results": {"notes": ["It is an altermagnet, of d-wave type. No translation or inversion takes one spin's atoms to the other's, but a fourfold screw rotation does. So the two spins' bands are split, with a sign that changes across two surfaces through Γ. Of the orders that were searched, the best that isn't an altermagnet lies 14 meV per Co higher. That compares the best order of each sort on the structure and k-points of the search's rougher runs, and so leaves out what each gains by relaxing. An order that alternates from cell to cell is no altermagnet. For each of the 3 distinct ways to double the cell, the one that is most like this order was also run, with no atom moved from this order's own relaxed structure. The lowest of those, which alternates across the (101) planes, lies 12 meV per Co higher. The energy that is given for the best other order counts the lowest of the doubled cells too.", "The splittings leave out spin–orbit coupling, and are between each band and the same band of the other spin at its k-point. A mean splitting is over a mesh of 251 k-points that is skewed to keep off the planes where symmetry allows no splitting. The largest splitting found in the top 1 eV of the filled states is 0.50 eV, between −0.06 and +0.45 eV from the Fermi level, at a point near k = (0.63, 0, 0.1). Bands are paired in order of energy, which understates a splitting where they cross. By BoltzTraP2, at 300 K and with one relaxation time for both spins, a current is polarised by 0% at most, which is less than the k-mesh resolves. Here k is in the reciprocal axes of the conventional cell."]}, "run_times": {"this_property": ["r²SCAN single point with band energies (24 atoms, 256 k-points, bands at 125 k-points, spin-polarised): 70 s on 16 vCPUs (AMD EPYC).", "BoltzTraP2, band interpolation and Boltzmann transport for one spin (24 atoms, 10 bands, 115 irreducible k-points): 2 s on 16 vCPUs (AMD EPYC).", "r²SCAN single point, 4 runs (spin-polarised): from 30 s (24 atoms, 6×6×6 k-mesh) to 3.3 min (48 atoms, 108 k-points) on 16 vCPUs, summing to 6.5 min.", "Together these used 2.0 vCPU-hours."]}}